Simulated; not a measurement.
{"formula": "C10H10N2O4", "space_group": "P-1", "property": "relaxed structure and formation energy", "method": {"name": "r²SCAN+rVV10", "program": "dft", "known_error": "On molecular and organic crystals with hydrogen in our tests, none with a Hubbard U, it put 14 formation energies 0.1 eV per atom below their measured enthalpies, and made volumes 5% too small, on average. Its competing phases and elements may have used any of our builds. Put on one zero, their energies agreed within 0.13 meV per atom in nine of ten, but about one magnetic run in fifty ended in another state."}, "notes": ["The hull is built from a list of measured and predicted phases of these elements, in the same method. Most of those were relaxed by a learned potential and then loosely by DFT, which in a few left the potential's cell as it was.", "The formation energy leaves out zero-point energy, which matters with so much hydrogen, and in our tests those of compounds rich in N–H bonds lay 0.06 to 0.19 eV per atom below their measured enthalpies.", "The cohesive energy is relative to free atoms, and not to free molecules.", "An organic compound can lie far above the hull and still keep, since its bonds change only over high barriers.", "The groups are judged by their atoms' distances, and leave out bonds to metals.", "A label such as C1 counts that element's sites, in the structure's order.", "The formation energy is relative to graphite, H₂ molecules, O₂ molecules and N₂ molecules.", "In a crystal of molecules, the gap in r²SCAN+rVV10 was typically 35 to 45% narrower than by G₀W₀ in our tests."], "structure": {"cell": {"a": 6.74, "b": 7.699, "c": 10.388, "alpha": 76.19, "beta": 79.95, "gamma": 70.36}, "sites": [["C", "2i", 0.2034, 0.3812, 0.3728], ["C", "2i", 0.2361, 0.4839, 0.1412], ["C", "2i", 0.2466, 0.6378, 0.0291], ["C", "2i", 0.2536, 0.4732, 0.8409], ["C", "2i", 0.2548, 0.6266, 0.892], ["C", "2i", 0.2486, 0.8158, 0.0286], ["C", "2i", 0.2457, 0.9188, 0.1313], ["C", "2i", 0.2603, 0.7987, 0.8183], ["C", "2i", 0.2605, 0.8822, 0.6769], ["C", "2i", 0.2998, 0.8154, 0.463], ["H", "2i", 0.0458, 0.3678, 0.3797], ["H", "2i", 0.1496, 0.9167, 0.4338], ["H", "2i", 0.1463, 0.8787, 0.2202], ["H", "2i", 0.1895, 0.0696, 0.0935], ["H", "2i", 0.2228, 0.4269, 0.4596], ["H", "2i", 0.2262, 0.1308, 0.6959], ["H", "2i", 0.3213, 0.247, 0.3629], ["H", "2i", 0.335, 0.6905, 0.4211], ["H", "2i", 0.4266, 0.8794, 0.4313], ["H", "2i", 0.4057, 0.8846, 0.1594], ["O", "2i", 0.2299, 0.5262, 0.2597], ["O", "2i", 0.2341, 0.3325, 0.1267], ["O", "2i", 0.2563, 0.9118, 0.901], ["O", "2i", 0.2852, 0.7516, 0.6051], ["N", "2i", 0.2401, 0.0539, 0.6253], ["N", "2i", 0.2512, 0.35, 0.7962]], "relaxed_in": "r²SCAN+rVV10", "before_relaxation": {"source": "a measured one from the Crystallography Open Database", "space_group": "P-1", "cell": {"a": 7.107, "b": 7.758, "c": 10.62, "alpha": 75.92, "beta": 79.64, "gamma": 71.11}, "sites": [["C", "2i", 0.208, 0.3917, 0.3573], ["C", "2i", 0.2396, 0.49, 0.1288], ["C", "2i", 0.2492, 0.6451, 0.0189], ["C", "2i", 0.2542, 0.4817, 0.8334], ["C", "2i", 0.254, 0.6375, 0.8844], ["C", "2i", 0.2548, 0.8182, 0.0185], ["C", "2i", 0.2565, 0.9175, 0.1207], ["C", "2i", 0.2583, 0.8057, 0.8139], ["C", "2i", 0.2579, 0.8953, 0.6745], ["C", "2i", 0.2838, 0.8275, 0.4652], ["H", "2i", 0.0786, 0.3741, 0.3644], ["H", "2i", 0.1518, 0.8934, 0.4408], ["H", "2i", 0.1728, 0.8809, 0.1975], ["H", "2i", 0.2069, 0.0491, 0.0893], ["H", "2i", 0.2203, 0.4301, 0.4341], ["H", "2i", 0.25, 0.114, 0.685], ["H", "2i", 0.31, 0.2771, 0.3489], ["H", "2i", 0.339, 0.7217, 0.4241], ["H", "2i", 0.3674, 0.9084, 0.4376], ["H", "2i", 0.3908, 0.8868, 0.1417], ["O", "2i", 0.2308, 0.5329, 0.2438], ["O", "2i", 0.2364, 0.3418, 0.1158], ["O", "2i", 0.2582, 0.9173, 0.8948], ["O", "2i", 0.2738, 0.7662, 0.6045], ["N", "2i", 0.2435, 0.0602, 0.6238], ["N", "2i", 0.2528, 0.3606, 0.7912]]}}, "values": {"formation_energy_eV_per_atom": -0.261, "energy_above_hull_meV_per_atom": 298, "cohesive_energy_eV_per_atom": 4.93, "band_gap_eV": 3.15, "gap_is_direct": false, "least_direct_gap_eV": 3.22, "density_g_per_cm3": 1.5, "volume_Å3_per_atom": 9.43, "magnetic_order": "none", "covalent_groups_of_non_metals_per_formula_unit": {"C10H10N2O4": 1}, "dimensions_of_bonding": 0, "is_polar": false, "nearest_neighbours_Å": {"H–N": 1.02, "C–H": 1.09, "C–N": 1.16, "C–O": 1.22, "C–C": 1.37}, "neighbours": {"C1 and C10": "3 H at 1.09 Å and 1 O at 1.44 to 1.45 Å", "C2": "2 O at 1.22 and 1.34 Å and 1 C at 1.46 Å", "C3 and C5": "3 C at 1.37 to 1.46 Å", "C4": "1 N at 1.16 Å and 1 C at 1.41 Å (N–C–C 178°)", "C6 and C8": "1 O at 1.35 to 1.36 Å and 2 C at 1.37 to 1.47 Å", "C7": "3 H (2 at 1.09 and 1 at 1.10 Å) and 1 C at 1.47 Å", "C9": "1 N at 1.27 Å, 1 O at 1.34 Å and 1 C at 1.46 Å", "H1, H2, H3, H4, H5, H7, H8, H9 and H10": "1 C at 1.09 to 1.10 Å", "H6": "1 N at 1.02 Å, facing 1 N at 2.25 Å (N–H···N 161°)", "O1, O3 and O4": "2 C at 1.34 to 1.45 Å (109 to 115° apart)", "O2": "1 C at 1.22 Å", "N1": "1 H at 1.02 Å and 1 C at 1.27 Å", "N2": "1 C at 1.16 Å"}, "lowest_mixture_of_other_formulas": [{"formula": "(NH4)2CO3·H2O", "space_group": "Pnma", "share_of_atoms": 0.654, "formation_energy_eV_per_atom": -0.855, "structure_is_from": "OQMD"}, {"formula": "C", "share_of_atoms": 0.346}], "energy_above_that_mixture_meV_per_atom": 298}, "measured": ["Measured at an unlisted temperature: a = 7.107 Å, b = 7.758 Å, c = 10.620 Å, α = 75.92°, β = 79.64° and γ = 71.11° (Wang et al., The Journal of organic chemistry, 2014; COD 4029014). The relaxed volume is 8.2% smaller. In the measured cell, the relaxed fractional coordinates put every atom but H within 0.17 Å of its measured place, and every H within 0.41 Å. A measured place of H is often rough, above all where it was found with X-rays, which hardly see H and put it too near the atom that it is bonded to. One C atom's nearest N in the measured crystal lies at 1.24 Å, and in the relaxed one those two lie 1.27 Å apart. Either the calculation or the measurement may be at fault, since published coordinates are often much less sure than the cell."], "notes_on_the_results": {"notes": ["DFT reaches this structure both by itself and after a learned potential has taken the relaxation's first steps. No distortion of lower symmetry was looked for, except any that an order of spins or orbitals brings, so the crystal may be unstable against one.", "Its volume ends 8% smaller than in the measured structure from which it began. The calculation leaves out thermal and zero-point expansion.", "The strongest bonds, judged by their lengths, form separate C₁₀H₁₀O₄N₂ groups, and the shortest contact between those is H–N at 2.25 Å. Between atoms other than H it is C–N at 3.11 Å.", "Another structure of this formula, a measured one (COD 2218458) in space group P2_12_12_1, made of separate C₅H₅O₂N molecules, lies 125 meV per atom below the crystal. That structure has a formation energy of −0.386 eV per atom and 9.4 Å³ per atom, and is listed with 52 atoms in its primitive cell. On its own mesh of k-points, that structure's gap is 3.9 eV in r²SCAN+rVV10.", "No moments survive from a start with parallel spins.", "The band gap is indirect, from the zone-boundary point k = (0.5, 0, 0.5) to the zone-boundary point k = (0.5, 0.5, 0.5). The least direct gap lies at a point near k = (0.4, 0.65, 0.34). Here k is in the reciprocal axes of the conventional cell."]}, "run_times": {"relaxation_and_ground_state": ["The learned potential PET-MAD, first guess at the structure, which DFT may not use (52 atoms): 31 s on 4 vCPUs (AMD EPYC).", "r²SCAN+rVV10 single point, 2 runs (52 atoms, 18 k-points, spin-polarised): 6 to 21 s each on 16 vCPUs.", "r²SCAN+rVV10 relaxation, 4 runs (52 atoms): from 9 s (18 k-points, 2 steps) to 23 s (90 k-points, 2 steps) on 16 vCPUs, summing to 63 s.", "r²SCAN+rVV10 single point with band energies, 3 runs (52 atoms, 18 k-points): from 6 s (bands at 30 k-points) to 20 s (bands at 59 k-points) on 16 vCPUs, summing to 46 s.", "Together these used 38 vCPU-minutes."]}}